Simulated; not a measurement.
{"step": "SiHOCH(CH2N(CH3)2)(CH3)* → SiOCH(CH2N(CH3)2)(CH3)* + H*", "face": "Ni(111)", "about": "Part of a network of reactions for the thermal atomic layer deposition of Ni on itself. The slab was cut from the crystal at rev-vdW-DF2's lattice (a = 3.497 Å), and is 6.1 Å thick, with its lowest 50% of atoms held. It's a magnet in rev-vdW-DF2, with up to 0.7 μB on an atom, and the learned potentials that proposed its structures take no spin. In rev-vdW-DF2's tests of this slab with Cl, CO and an adatom, a finer k-mesh than the energies' moved an energy of adsorption by up to 0.01 eV (0.8%), a wider cell (where the site was the same) by 0.007 eV (0.4%), and more held layers by 0.01 eV (0.6%), where the percentages are of those energies' mean size. r²SCAN+rVV10 makes the clean slab a stronger magnet than rev-vdW-DF2 does (0.81 μB an atom against 0.65), and can stand apart on it: counted from CH₄ and H₂, it puts a C atom 0.48 eV higher, against at most 0.13 on the pure metals without spin.", "method": "Plane-wave PAW DFT in our DFT code. rev-vdW-DF2 made the structures and vibrations, from starts that learned potentials proposed, and r²SCAN+rVV10, optB88-vdW and RPBE are single points on those structures. optB88-vdW is close kin to rev-vdW-DF2, so their agreement shows little, and RPBE has no dispersion, so it binds large fragments too weakly. A star marks what is adsorbed. Each fragment is alone in its cell on a clean face, where a film that grows is crowded and rough. Energies are electronic, with no zero-point energy unless they say so. The slab is Ni64, with its lowest 32 atoms held, in a cell of 0.85 nm² by 25 Å, with a dipole correction. Its k-mesh is 2×2 shifted for structures and 3×3 shifted for energies, which are extrapolated from a Gaussian smearing of 0.2 eV. Each energy had a search for lower electronic states. rev-vdW-DF2's also tested for a magnet, and the other methods have spin only where it found one. Wavenumbers are with the slab held still, so by the reduced mass the stretch of a bond to one of its atoms is too low, by up to about half where that atom is much the lighter. Reactants and products are each at their lowest found, and apart, from runs that aren't among those timed here. Atoms count as bonded within 1.22 times the sum of their covalent radii plus 0.1 Å, and hollows of different stacking aren't told apart.", "search": "The learned potential PET-MAD began 18 scans and 40 guesses with the bonds half made, and refined the lowest, which it also tried at 24 other places. Another learned potential climbed from 32 copies of the lowest tops. DFT tried 3 of the lowest paths, and a lower one may exist. Moves between sites and conformers are taken to be faster than the step. One calculator jumped between all these structures, which is the likely cause of any warning on its trajectory's energy.", "known_errors": ["Against 15 barriers of small molecules on Ru, Rh, Ir and NiAl, derived from measurements (three are those of functionals that match molecular beams, one of them RPBE), the mean absolute error was 0.41 eV (46% of the mean size) in rev-vdW-DF2, 0.50 (55%) in r²SCAN+rVV10, 0.35 (39%) in optB88-vdW and 0.16 (18%) in RPBE. On average rev-vdW-DF2 put the 7 from the gas 0.56 eV (77%) too low, the 5 splittings on the surface 0.29 eV (31%) too low and the 3 recombinations 0.28 eV (22%) too high. In rev-vdW-DF2, 29 differences between them of over 0.2 eV (0.87 on average) were 58% off, and 86% had the right sign. So rev-vdW-DF2 missed our pass mark (0.2 eV and 25%, with differences under 50% off and 85% right in sign). RPBE met it. Trends between faces are barely tested. No measured case had a halogen, a precursor or a large ligand, or was on Mo or a silicide.", "A random 162 steps were searched again on PET-MAD alone, about three times as hard and from another seed. In rev-vdW-DF2 its top was over 0.1 eV lower (about 14% of a typical barrier) in 24, and that much higher in 11. Only 10 of the lower ones were converged saddles that lead to the products, and those were at most 0.5 eV lower.", "As a test of the program alone, VASP made r²SCAN+rVV10 single points on the same structures for 1099 steps of smaller fragments without spin. Its barriers differed from our DFT code's by a mean 0.004 eV (0.6% of their mean size), and by at most 0.03."], "outcome": "The top is a saddle that was converged on DFT's forces, with a negative curvature along its mode. DFT relaxations from its two sides gave the structures before and after it. Those could stop at 0.05 eV/Å, so either may be a shelf and no true minimum.", "top_above_the_reactants_eV": {"rev-vdW-DF2": 0.04, "r²SCAN+rVV10": 0.07, "optB88-vdW": 0.06, "RPBE": 0.05, "range": "0.03 eV, of values near zero (0.03 eV without RPBE)"}, "reaction_energy_eV": {"rev-vdW-DF2": -0.39, "r²SCAN+rVV10": -0.31, "optB88-vdW": -0.37, "RPBE": -0.36, "range": "0.08 eV, 22% of their mean size (0.08 eV without RPBE)", "signs": "agree"}, "rates": {"about": "By transition-state theory, at kT/h over the highest in free energy of the top and the two sides, with no tunnelling, diffusion or count of equivalent paths. Where two fragments meet, a constant is per site, and is to be multiplied by both coverages. The adsorbate's atoms vibrate harmonically on a rigid slab, with imaginary modes and those under 50 cm⁻¹ raised to that, which understates the entropy of what is loosely bound.", "°C": [200, 300, 400], "forward": {"rev-vdW-DF2_zero_point_change_to_the_top_eV": -0.05, "rev-vdW-DF2_prefactor_over_the_top_at_300_°C_per_s": "1.1e+13", "log10_rate_constant_per_s": {"rev-vdW-DF2": [13.0, 13.0, 13.1], "r²SCAN+rVV10": [12.7, 12.8, 12.9], "optB88-vdW": [12.8, 12.9, 13.0], "RPBE": [13.0, 13.0, 13.1], "range": [0.3, 0.2, 0.2], "range_without_RPBE": [0.3, 0.2, 0.2]}}, "backward": {"rev-vdW-DF2_zero_point_change_to_the_top_eV": -0.04, "rev-vdW-DF2_prefactor_over_the_top_at_300_°C_per_s": "1.0e+13", "log10_rate_constant_per_s": {"rev-vdW-DF2": [8.8, 9.6, 10.2], "r²SCAN+rVV10": [9.4, 10.1, 10.6], "optB88-vdW": [8.8, 9.6, 10.2], "RPBE": [9.1, 9.9, 10.4], "range": [0.6, 0.5, 0.4], "range_without_RPBE": [0.6, 0.5, 0.4]}}}, "in_rev-vdW-DF2": {"apart": {"SiHOCH(CH2N(CH3)2)(CH3)*": "N to 1 Ni; Si to 3 Ni; H to 1 Ni", "SiOCH(CH2N(CH3)2)(CH3)*": "N to 1 Ni; Si to 3 Ni", "H*": "H to 3 Ni"}, "along_the_path": {"before": {"eV_against_the_top_on_the_structures_mesh": 0.0, "parting_Si20–H21_Å": 1.81, "bonded": "N to 1 Ni; Si to 3 Ni; H to 1 Ni"}, "top": {"eV_against_the_top_on_the_structures_mesh": 0.0, "parting_Si20–H21_Å": 1.94, "bonded": "N to 1 Ni; Si to 3 Ni; H to 1 Ni"}, "after": {"eV_against_the_top_on_the_structures_mesh": -0.44, "parting_Si20–H21_Å": 3.15, "bonded": "N to 1 Ni; Si to 3 Ni; H to 3 Ni"}}, "at_the_top": {"bonds_to_the_slab_Å": {"N10–Ni(s)": [2.22], "Si20–Ni(s)": [2.16, 2.16, 2.18], "H21–Ni(s)": [1.52]}, "own_bonds_Å": {"C1–C5": 1.52, "C5–C7": 1.54, "C7–N10": 1.49, "N10–C11": 1.48, "N10–C15": 1.48, "C5–O19": 1.46, "O19–Si20": 1.65}, "bader_charge_e": 0.54, "bader_charges_e": {"C1": 0.04, "C5": 0.45, "C7": 0.29, "N10": -0.91, "C11": 0.28, "C15": 0.28, "O19": -1.33, "Si20": 1.52}, "work_function_eV": {"clean": 5.33, "with_it": 3.87}, "d_band_centre_of_the_bonded_atoms_when_clean_eV": -1.46, "moment_of_the_cell_μB": {"clean": 41.45, "with_it": 39.84}, "largest_move_of_a_slab_atom_Å": 0.34, "wavenumbers_cm-1": "259i 68 77 82 120 131 162 201 226 232 245 254 266 302 315 342 345 377 425 452 481 510 784 822 888 895 938 979 998 1022 1072 1091 1114 1141 1156 1208 1258 1300 1338 1357 1365 1380 1402 1407 1420 1426 1434 1437 1442 1448 1735 2850 2863 2868 2874 2942 2951 2959 2974 2982 3019 3023 3030", "structure_Å": "C1 0.00 0.00 4.72; H2 0.84 -0.66 4.95; H3 -0.10 0.74 5.52; H4 -0.92 -0.60 4.68; C5 0.22 0.69 3.39; H6 0.27 -0.06 2.57; C7 1.48 1.57 3.33; H8 1.23 2.54 2.88; H9 1.84 1.76 4.36; N10 2.63 1.02 2.54; C11 2.96 -0.35 3.01; H12 3.16 -0.35 4.10; H13 3.86 -0.70 2.48; H14 2.14 -1.05 2.78; C15 3.79 1.88 2.85; H16 3.59 2.91 2.53; H17 3.99 1.87 3.94; H18 4.68 1.51 2.32; O19 -0.94 1.54 3.15; Si20 -1.36 1.75 1.57; H21 -1.41 3.69 1.54; Ni(s) 2.34 1.06 0.34; Ni(s) -2.69 1.03 0.03; Ni(s) -0.09 1.03 -0.04; Ni(s) -1.40 3.30 0.07"}}, "run_times": ["a search for a fragment's poses with the learned potential PET-MAD (85 atoms): 731 s on 16 vCPUs (AMD EPYC).", "a search for a step's saddles with the learned potential PET-MAD (85 atoms): 867 s on 16 vCPUs (Intel Xeon).", "rev-vdW-DF2 search for a saddle and its ends in our DFT code, with the learned potential PET-MAD choosing the steps (85 atoms): 3,734 s on 16 vCPUs (Intel Xeon).", "rev-vdW-DF2 relaxation of a slab in our DFT code (64 atoms): 78 s on 16 vCPUs (AMD EPYC).", "rev-vdW-DF2 single point on a slab in our DFT code, with a search for lower electronic states, 3 runs (64 to 85 atoms): 123 to 237 s each on 16 vCPUs (AMD EPYC).", "r²SCAN+rVV10 single point on a slab in our DFT code, with a search for lower electronic states, 2 runs (64 to 85 atoms): 859 to 1,085 s each on 16 vCPUs (AMD EPYC).", "optB88-vdW single point on a slab in our DFT code, with a search for lower electronic states, 2 runs (64 to 85 atoms): 240 to 463 s each on 16 vCPUs (AMD EPYC, Intel Xeon).", "RPBE single point on a slab in our DFT code, with a search for lower electronic states, 2 runs (64 to 85 atoms): 187 to 457 s each on 16 vCPUs (Intel Xeon).", "searches for saddles and their ends with a learned potential, and not DFT (85 atoms): 17 s on one shared H100.", "rev-vdW-DF2 force constants of an adsorbate by finite differences in our DFT code, 4 runs (85 atoms): 1,759 to 2,541 s each on 16 vCPUs (Intel Xeon)."]}